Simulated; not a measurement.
{"formula": "NbCoGe", "space_group": "F-43m", "property": "band gap under pressure", "method": {"name": "r²SCAN, from cells of slightly less and more volume with the shape and atoms relaxed, at 0 K", "program": "dft", "known_error": "In our tests of r²SCAN on nine mostly stiff crystals without moments, the gap's dE/d ln V was on average 1.0 eV from the measured one and its dE/dP 7 meV per GPa, though a soft crystal's error per GPa can be many times that."}, "notes": ["The remaining notes are on the crystal's structure and ground state.", "In an intermetallic compound, boride, carbide or silicide of a transition metal, the gap in r²SCAN can be too wide as well as too narrow."], "caution": "Some of these results are doubtful; see the notes after them.", "values": {"gap_slope_with_pressure_meV_per_GPa": 4.2, "gap_slope_with_log_volume_eV": -0.81, "least_direct_gap_slope_with_log_volume_eV": -0.7, "hydrostatic_bulk_modulus_GPa": 195}, "structure": {"cell": {"a": 5.67}, "sites": [["Nb", "4a", 0, 0, 0], ["Co", "4c", 0.25, 0.25, 0.25], ["Ge", "4b", 0.5, 0.5, 0.5]], "relaxed_in": "r²SCAN", "starting_structure": "a calculated one from the Alexandria database"}, "ground_state": {"method": "r²SCAN", "program": "dft", "energy_above_hull_meV_per_atom": 0, "band_gap_eV": 1.34, "magnetic_order": "none"}, "notes_on_the_results": {"notes": ["With 2% less and more volume (steps of 0.02 in ln V), and the shape and atoms relaxed, the pressure changes by +4.06 and −3.72 GPa, which is a bulk modulus of 195 GPa.", "The r²SCAN gap changes by +13 meV when squeezed and by −20 meV when stretched, so dE/d ln V is −0.81 eV and dE/dP is 4.2 meV per GPa.", "The least direct gap changes by +13 meV when squeezed and by −15 meV when stretched, so its dE/d ln V is −0.70 eV and its dE/dP is 3.6 meV per GPa.", "A slope of under 1 eV in the volume is within the method's error, so even its sign is unsure."]}, "run_times": {"this_property": ["r²SCAN relaxation in a fixed cell, 3 runs (3 atoms, 9×9×9 k-mesh, 1 step): 6 to 7 s each on 4 vCPUs (AMD EPYC), summing to 19 s.", "r²SCAN single point with band energies, 3 runs (3 atoms, 6×6×6 k-mesh, bands at 35 k-points): 5 s each on 4 vCPUs (AMD EPYC), summing to 15 s.", "Together these used 2.3 vCPU-minutes."]}}